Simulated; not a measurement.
{"what": "The passage of one Pb atom through monolayer 1T-SnS₂ with no defect.", "series": ["Metals through monolayer 1T-SnS₂ with no defect (the metal changes)", "Pb through openings in monolayer 1T-SnS₂ (the opening changes)", "Pb through sheets with no defect (the sheet changes)"], "method": "Plane-wave PAW DFT in our DFT code, with a smooth cutoff about 330 eV, Gaussian smearing of 0.01 eV, a dipole correction and a search for lower electronic states at each minimum and top. Structures, and every value that names no other method, are from r²SCAN+rVV10 on Γ alone, at its own lattice constant. The values of HSE06+rVV10, rev-vdW-DF2, RPBE are single points at those structures, and not their own minima or saddles. HSE06's rVV10 has our DFT code's own fitted damping. RPBE has no dispersion. Each value under energies includes the change that r²SCAN+rVV10 gave on a Γ-centred 3×3 k-mesh. The periodic cell is neutral, with one guest, and the sheet free-standing, with no substrate, metal film or field. Energies are static, with no zero-point or thermal terms, and with collinear spin and no spin–orbit coupling.", "search": "The learned potential PET-MAD-S 1.6 proposed the structures: it dropped the atom on up to ten spots of each face (or of one, where they're alike) and put it at 16 random places in the sheet, all within 2.4 Å of the cell's middle, and relaxed 8 ways through, of which 2 had their minima relaxed in DFT. The minima and tops given here were then relaxed in r²SCAN+rVV10, with every atom free and the cell fixed, the tops by a climbing elastic band. The atom was also dropped on any of the usual sites that those lacked in r²SCAN+rVV10 itself. The path is the lowest over all those hops, which may be joined through copies by symmetry. Hops that looked far lower than the highest weren't climbed. No path was tried on which the atom stays behind in place of one of the sheet's, so a lower route may exist.", "lab_check": "The barriers are unchecked, as we found no measured one for a metal's passage through a known opening. Against related measurements, mostly on supported sheets or bulk crystals, r²SCAN+rVV10 missed two of our marks. Taking a top under the free atom's energy plus 0.3 eV as passable, it gave 4 of 5 reported outcomes (3 of them inferred with DFT's help), but not the only one that was blocked, Au at bilayer silica. For K on graphene it gave a binding 46% (0.46 eV) stronger, and a height just over 7% lower, than those on graphite, against marks of 25% and 7%. It met our marks on 6 bond lengths in graphene's holes (1.2% off on average; 4 are EXAFS fits of N-doped carbon powders) and on adatoms' sites and magnetism (5 of 6 right, but not Co's site).", "known_errors": "The search can miss a lower path or minimum. A second one, with other random starts and twice the effort, moved 5 of 58 random cases' barriers by over 0.1 eV: one down by 0.4 eV (53%), and four up by 8 to 14%. Another learned potential led DFT to a barrier over 0.1 eV lower in 2 of 27 (by 4 to 5%), and to such a deeper minimum in 1 of 28 (by 7% of its binding). Cells about twice as large moved 10 barriers by 0.05 eV on average (1.5% of their mean, but 45% of the smallest), and their binding energies by up to 7%, though the cases that depend most on the k-mesh weren't among them. In 4 cases VASP, on the same structures, differed by up to 0.02 eV in the barrier (at most 8%) and up to 0.13 eV in the binding energy (29% of that one).", "definitions": "A minimum counts if the guest has pulled none of the sheet's atoms from its place, or else only where no other was found. A landing is the lowest such one that an atom dropped from that side relaxed into, which can lie within the sheet, or at which the proposed paths stopped at over 2.0 Å from the middle on that side, if the way from there has the same top. A barrier is the path's top over that landing, so it leaves out the energy to get away again afterwards. The binding energy is the free atom's and the empty sheet's, less that of the deepest minimum that counts, which needn't lie on the path. A height is over the sheet's middle plane, as that lies about the atom. The solid metal is fcc Pb. An atom is out of its place if it has lost over half of its bonds or, except at a landing, if the guest has taken its site. Such exchanges weren't searched for, and can lie much deeper.", "doubts": ["Some of these results are doubtful; see the notes after them."], "empty_sheet": {"cell": "Sn16S32", "unstrained_lattice_constant_A": 3.655, "faces_are_alike": true, "widest_straight_channel_radius_to_the_nuclei_A": 1.21, "cell_moment_muB": {"r²SCAN+rVV10": 0.0, "HSE06+rVV10": 0.0, "rev-vdW-DF2": 0.0, "RPBE": 0.0}, "highest_filled_and_lowest_empty_level_from_the_upper_vacuum_eV": {"r²SCAN+rVV10": [-7.16, -5.14], "HSE06+rVV10": [-7.49, -4.97]}}, "free_atom_moment_muB": {"r²SCAN+rVV10": 2.0, "HSE06+rVV10": 2.0, "rev-vdW-DF2": 2.0, "RPBE": 2.0}, "outcome": "The highest hop stays outside the sheet, on one face, so the crossing itself is easier than the barrier.", "energies": {"barrier_from_above_eV": {"r²SCAN+rVV10": 1.96, "HSE06+rVV10": 1.89, "rev-vdW-DF2": 1.84, "RPBE": 1.57}, "binding_energy_eV": {"r²SCAN+rVV10": 2.23, "HSE06+rVV10": 2.19, "rev-vdW-DF2": 2.65, "RPBE": 1.84}, "top_over_the_free_atom_eV": {"r²SCAN+rVV10": -0.27, "HSE06+rVV10": -0.3, "rev-vdW-DF2": -0.81, "RPBE": -0.27}, "deepest_minimum_over_the_solid_metal_eV": {"r²SCAN+rVV10": 0.87}, "top_over_the_solid_metal_eV": {"r²SCAN+rVV10": 2.83}}, "agreement": {"barrier_from_above": "The 4 functionals span 0.39 eV (20% of r²SCAN+rVV10's value), and agree on the sign.", "binding_energy": "The 4 functionals span 0.81 eV (36% of r²SCAN+rVV10's value), and agree on the sign.", "top_over_the_free_atom": "The 4 functionals span 0.54 eV (200% of r²SCAN+rVV10's value), and agree on the sign."}, "rates": {"about": "log₁₀ of the passages a second of an atom at the upper landing, by Arrhenius's law with an assumed, and not calculated, attempt frequency of 10¹³ per second. It leaves out getting away on the far side, and the atom's leaving by easier ways.", "at_100_C": {"r²SCAN+rVV10": -13.5, "HSE06+rVV10": -12.5, "rev-vdW-DF2": -11.9, "RPBE": -8.2, "spread_in_decades": 5.3}, "at_400_C": {"r²SCAN+rVV10": -1.7, "HSE06+rVV10": -1.2, "rev-vdW-DF2": -0.8, "RPBE": 1.2, "spread_in_decades": 2.9}}, "landing_from_above": {"height_A": 3.22, "nearest_neighbours_A": {"S": [2.69, 2.69, 2.69]}, "guest_hirshfeld_moment_muB": 0.0, "guest_bader_charge_e": 0.99, "largest_move_of_a_sheet_atom_A": 0.11, "cell_moment_muB": {"r²SCAN+rVV10": 0.0, "HSE06+rVV10": 0.0, "rev-vdW-DF2": 0.0, "RPBE": 0.0}, "about_the_moments": "On the finer k-mesh r²SCAN+rVV10 gives the cell 0.32 μB, so these moments, and the splitting of any levels, come partly from the coarser one.", "highest_filled_and_lowest_empty_level_from_the_upper_vacuum_eV": {"r²SCAN+rVV10": [-4.94, -4.45], "HSE06+rVV10": [-4.97, -4.28]}}, "top_of_the_path": {"height_A": 3.23, "nearest_neighbours_A": {"S": [2.6, 2.65, 2.81]}, "guest_hirshfeld_moment_muB": 0.0, "guest_bader_charge_e": 1.0, "sheet_bonds_opened": ["S–Sn from 2.57 to 3.49 Å", "S–Sn from 2.57 to 5.18 Å", "S–Sn from 2.57 to 4.23 Å", "S–Sn from 2.57 to 4.99 Å"], "largest_move_of_a_sheet_atom_A": 3.03, "cell_moment_muB": {"r²SCAN+rVV10": 0.0, "HSE06+rVV10": 0.0, "rev-vdW-DF2": 0.0, "RPBE": 0.0}, "highest_filled_and_lowest_empty_level_from_the_upper_vacuum_eV": {"r²SCAN+rVV10": [-5.66, -4.57], "HSE06+rVV10": [-6.08, -4.42]}, "energy_of_bending_the_sheet_alone_eV": 5.16}, "path": {"about": "From above to below, in r²SCAN+rVV10, without the finer mesh. Energies count from the landing from above, and the images' include the smearing's entropy.", "steps": [{"minimum_eV": 0.0, "height_A": 3.22, "nearest_neighbours_A": {"S": [2.69, 2.69, 2.69]}}, {"hop": "climbed", "top_eV": 2.12, "images_height_A": [3.22, 3.23, 3.29, 3.3, 3.34, 3.34], "images_eV": [0.0, 0.22, 1.13, 1.95, 2.12, 1.92], "images_cell_moment_muB": [0, 0, 0, 0, 0, 0]}, {"minimum_eV": 1.92, "height_A": 3.34, "nearest_neighbours_A": {"S": [2.64, 2.74, 2.76], "Sn": [3.13]}}, {"hop": "climbed", "top_eV": 2.38, "images_height_A": [3.34, 3.32, 3.23, 3.15, 3.04], "images_eV": [1.92, 2.03, 2.38, 2.1, 2.02], "images_cell_moment_muB": [0, 0, 0, 0, 0]}, {"minimum_eV": 2.02, "height_A": 3.04, "nearest_neighbours_A": {"S": [2.61, 2.69, 2.7]}}, {"hop": "climbed", "top_eV": 2.32, "images_height_A": [3.04, 2.88, 2.77, 2.7, 2.7], "images_eV": [2.02, 2.14, 2.32, 2.04, 2.01], "images_cell_moment_muB": [0, 0, 0, 0, 0]}, {"minimum_eV": 2.01, "height_A": 2.7, "nearest_neighbours_A": {"S": [2.58, 2.73, 2.73]}}, {"hop": "climbed", "top_eV": 2.16, "images_height_A": [2.7, 2.19, 1.55, 0.94, 0.45, 0.12, -0.2], "images_eV": [2.01, 2.16, 2.04, 1.46, 0.92, 0.7, 0.63], "images_cell_moment_muB": [0, 0, 0, 0, 0, 0, 0]}, {"minimum_eV": 0.63, "height_A": -0.2, "nearest_neighbours_A": {"S": [2.75, 2.75, 2.81, 2.85, 2.95, 2.95]}}, {"hop": "climbed", "top_eV": 0.91, "images_height_A": [-0.2, -0.41, -0.47, -0.53, -0.61], "images_eV": [0.63, 0.69, 0.91, 0.59, 0.39], "images_cell_moment_muB": [0, 0, 0, 0, 0]}, {"minimum_eV": 0.39, "height_A": -0.61, "nearest_neighbours_A": {"S": [2.73, 2.73, 2.73]}}, {"hop": "climbed", "top_eV": 0.92, "images_height_A": [-0.61, -1.47, -2.23, -2.7, -2.78], "images_eV": [0.39, 0.92, 0.64, 0.32, 0.17], "images_cell_moment_muB": [0, 0, 0, 0, 0]}, {"minimum_eV": 0.17, "height_A": -2.78, "nearest_neighbours_A": {"S": [2.67, 2.67, 2.67]}}, {"hop": "not climbed, as it looked far lower than the highest"}, {"minimum_eV": 0.42, "height_A": -3.37, "nearest_neighbours_A": {"S": [2.63, 2.75, 2.76]}}, {"hop": "not climbed, as it looked far lower than the highest"}, {"minimum_eV": 0.0, "height_A": -3.22, "nearest_neighbours_A": {"S": [2.69, 2.69, 2.69]}}], "higher_paths_tops_eV": [2.44]}, "structures": {"about": "Cartesian positions in Å, from r²SCAN+rVV10, of the guest and of 24 of the sheet's atoms about its way.", "cell": [[14.62, 0.0, 0.0], [-7.31, 12.662, 0.0], [0.0, 0.0, 17.0]], "empty": ["Sn -0.91 1.58 0.00", "S 0.91 0.53 1.46", "S -0.91 -0.53 -1.46", "Sn -2.74 4.75 0.00", "S -0.91 3.69 1.46", "S -2.74 2.64 -1.46", "Sn 0.91 -1.58 0.00", "S 2.74 -2.64 1.46", "S 0.91 -3.69 -1.46", "Sn 2.74 1.58 0.00", "S 4.57 0.53 1.46", "S 2.74 -0.53 -1.46", "Sn 0.91 4.75 0.00", "S 2.74 3.69 1.46", "S 0.91 2.64 -1.46", "Sn 4.57 -1.58 0.00", "S -4.57 -2.64 1.46", "Sn -4.57 1.58 0.00", "S -2.74 0.53 1.46", "S -4.57 -0.53 -1.46", "Sn -0.91 -4.75 0.00", "Sn -2.74 -1.58 0.00", "S -0.91 -2.64 1.46", "S -2.74 -3.69 -1.46"], "landing_from_above": ["Pb -0.91 -0.53 3.25", "Sn -0.91 1.63 -0.04", "S 0.87 0.50 1.51", "S -0.91 -0.53 -1.42", "Sn -2.75 4.76 0.02", "S -0.91 3.68 1.48", "S -2.71 2.66 -1.46", "Sn 0.95 -1.61 -0.04", "S 2.73 -2.63 1.48", "S 0.95 -3.67 -1.47", "Sn 2.82 1.63 -0.06", "S 4.62 0.52 1.47", "S 2.74 -0.57 -1.46", "Sn 0.92 4.76 0.02", "S 2.76 3.73 1.47", "S 0.88 2.66 -1.47", "Sn 4.58 -1.58 0.02", "S -4.55 -2.63 1.48", "Sn -4.65 1.63 -0.06", "S -2.69 0.50 1.51", "S -4.57 -0.56 -1.46", "Sn -0.91 -4.84 -0.06", "Sn -2.78 -1.61 -0.04", "S -0.91 -2.58 1.51", "S -2.77 -3.67 -1.47"], "top_of_the_path": ["Pb -1.17 -0.31 3.29", "Sn -0.85 1.49 0.03", "S 0.79 0.61 1.83", "S -0.94 -0.48 -1.41", "Sn -2.74 4.75 -0.08", "S -0.92 3.69 1.40", "S -2.72 2.63 -1.48", "Sn 1.05 -2.73 2.81", "S 3.18 -2.83 1.63", "S 0.90 -3.60 -1.33", "Sn 2.82 1.56 -0.08", "S 4.64 0.57 1.42", "S 2.67 -0.50 -1.35", "Sn 0.91 4.75 -0.06", "S 2.74 3.67 1.40", "S 0.92 2.58 -1.44", "Sn 4.55 -1.49 -0.17", "S -4.57 -2.57 1.29", "Sn -4.66 1.67 -0.21", "S -2.86 0.58 1.44", "S -4.58 -0.47 -1.60", "Sn -0.86 -4.74 -0.12", "Sn -2.72 -1.53 -0.18", "S -1.26 -2.66 1.75", "S -2.70 -3.68 -1.55"]}, "notes_on_the_results": {"doubts": ["The finer k-mesh moved r²SCAN+rVV10's binding energy from 2.75 to 2.23 eV, so it probably depends on the cell's size too. On that mesh the guest leaves a band partly filled, which at this coverage costs an energy that a lone atom wouldn't pay.", "The finer k-mesh moved r²SCAN+rVV10's barrier from 2.38 to 1.96 eV, so it probably depends on the cell's size too. On that mesh the guest leaves a band partly filled, which at this coverage costs an energy that a lone atom wouldn't pay."]}, "run_times": ["relaxation with r²SCAN+rVV10 in our DFT code (3 atoms): 7 s on 8 vCPUs (AMD EPYC).", "starting structures, relaxed by the learned potential PET-MAD-S 1.6 (48 atoms): 23 s on 4 vCPUs (AMD EPYC).", "r²SCAN+rVV10 relaxations in our DFT code, with searches for lower electronic states, 23 runs (48 to 49 atoms): 19 to 210 s each on 16 vCPUs (AMD EPYC, Intel Xeon).", "a search for resting places and paths, by the learned potential PET-MAD-S 1.6 (49 atoms): 1,130 s on 8 vCPUs (AMD EPYC).", "r²SCAN+rVV10 climbing elastic band in our DFT code, with a search for lower electronic states at its top, 10 runs (49 atoms): 66 to 538 s each on 16 vCPUs (AMD EPYC, Intel Xeon).", "single points in our DFT code, with searches for lower electronic states, by r²SCAN+rVV10, rev-vdW-DF2, RPBE, 4 runs (1 to 49 atoms): 71 to 171 s each on 16 vCPUs (AMD EPYC, Intel Xeon).", "HSE06+rVV10 single point in our DFT code, started from r²SCAN+rVV10's, with searches for lower electronic states, 2 runs (49 atoms): 17 to 27 s each on one H100.", "single points in our DFT code, with searches for lower electronic states, by r²SCAN+rVV10 (48 atoms): 144 s on 16 vCPUs (AMD EPYC).", "HSE06+rVV10 single point in our DFT code, started from r²SCAN+rVV10's, with searches for lower electronic states, 2 runs (1 to 48 atoms): 18 to 22 s each on one H200.", "r²SCAN+rVV10 relaxation of the solid metal in our DFT code (1 atoms): 10 s on 8 vCPUs (AMD EPYC)."]}